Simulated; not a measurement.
{"formula": "YOF", "space_group": "P2_1/c", "property": "point defect", "of": {"defect": "interstitial H"}, "method": {"name": "HSE06 supercell at one k-point, with the atoms held where r²SCAN left them after a search in PBEsol, and corrected for its size", "program": "VASP 6.6.1, with our DFT code for the band gap and the permittivities, and pydefect 0.10.1 for the correction", "known_error": "Hydrogen's levels were 0.09 eV from measured ones on average in eight semiconductors, though in wide gaps it came out deep where a shallow state is also seen."}, "notes": ["Charges from +1 to −1 were calculated, in a supercell of 72 atoms whose images lie 10.2 Å apart. There, at one mean-value k-point, away from Γ, VASP relaxed eleven defect structures with PBEsol, and then, with r²SCAN, the best at each charge that the defect held. A relaxation stops, often at its first step in the second functional, once it is predicted to gain under 4 meV more in the first or 8 meV in the second, and that gain is counted. One that runs out of steps may have up to 50 meV left. The size correction (after Kumagai and Oba) uses a static permittivity of 7.5 to 11.3 by axis.", "Only its likeliest places were calculated, so a lower one may have been missed. Only the nearest neighbours are listed, so longer bonds may be left out.", "The remaining notes are on the crystal's structure and ground state.", "The gap in r²SCAN is typically 20 to 30% too narrow, by our tests."], "caution": "Some of these results are doubtful; see the notes after them.", "structure": {"cell": {"a": 5.607, "b": 5.502, "c": 5.596, "beta": 99.7}, "sites": [["Y", "4e", 0.1953, 0.0245, 0.2863], ["O", "4e", 0.036, 0.7478, 0.51], ["F", "4e", 0.4468, 0.1868, 0.6422]], "relaxed_in": "r²SCAN", "starting_structure": "a calculated one from the Alexandria database"}, "values": {"host_band_gap_eV": 6.66, "stable_charges": [1, -1], "transition_levels": [{"charges": "+1/-1", "above_valence_band_eV": 3.93, "below_conduction_band_eV": 2.73}]}, "ground_state": {"method": "r²SCAN", "program": "our DFT code", "energy_above_hull_meV_per_atom": 6, "magnetic_order": "none"}, "notes_on_the_results": {"notes": ["VASP then ran HSE06 on three of the defect's structures and on the perfect cell, with the atoms held. Those are the states that were stable in r²SCAN or might become so, and the hybrid hasn't tested any other charge. The valence-band top is the perfect cell's highest level, moved by r²SCAN's step from its k-point to the true top, and the gap of 6.7 eV is HSE06's by our DFT code.", "As the Fermi level rises through the gap, the defect's charge goes from +1 to −1. (+1/−1) lies 3.93 eV above the valence-band top and 2.73 eV below the conduction-band bottom. It takes more than one electron at once (negative U), and there the charge 0 lies 1.17 eV higher.", "Counting from the valence-band top, the study from r²SCAN's energies, in the same gap, has (+1/−1) at 3.77 eV.", "At a charge of +1, it has 1 O at 0.99 Å. At a charge of −1, it has 3 Y at 2.43 to 2.62 Å, 4 F at 2.47 to 2.89 Å and 2 O at 2.79 to 2.89 Å, and 2 F atoms have moved 0.7 to 0.8 Å away from it.", "HSE06 often makes so wide a gap too narrow, by a few tenths of an eV or, in the widest, by over 2 eV, so levels may lie further from one edge or both than is given, and one just inside the true gap may be missed.", "The remaining notes are on the crystal's structure and ground state.", "The crystal lies 6 meV per atom above another structure of this formula, a measured one (COD 2106385) in space group R-3m."]}, "run_times": {"this_property": ["Our DFT code, r²SCAN single point (12 atoms, 60 k-points): 8 s on 4 vCPUs (AMD EPYC).", "Our DFT code, HSE06 single point with band energies (12 atoms, 36 k-points, bands at 5 k-points): 42 s on 16 vCPUs (AMD EPYC).", "Our DFT code, r²SCAN single point with band energies (12 atoms, 126 k-points, bands at 4 k-points): 10 s on 4 vCPUs (AMD EPYC).", "Our DFT code, r²SCAN DFPT Γ-point phonons, permittivity and Born charges with their ground state (12 atoms, 60 k-points, further k-points of its own for the field's response): 19 s on 16 vCPUs (AMD EPYC).", "pydefect, finite-size charge corrections, 13 runs: 2 to 3 s each on 4 vCPUs, summing to 31 s.", "Its runs, timed or not, include those on the perfect crystal, and the semilocal search for the defect's structures."]}}